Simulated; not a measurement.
{"formula": "Y2CoGa", "space_group": "Amm2", "property": "plasma frequency and Fermi velocity", "method": {"name": "r²SCAN", "program": "The DFT code and BoltzTraP2 26.3.1", "known_error": "In our tests on 28 metals, its plasma frequencies missed the measured ones by 13% in the median and were mostly too high, most of all in the magnets Fe and FeSn, at 1.7 and 2.6 times the measured."}, "notes": ["BoltzTraP2 interpolated the bands from 385 irreducible k-points. The sums over the Fermi surface are at 300 K, without spin–orbit coupling. The plasma frequency is Drude's, unscreened. All electrons are taken to have one mean free path λ, which isn't calculated. Correlations that make electrons heavier are left out.", "These are the figures of the magnetic order that is given, and can change much with that order.", "The remaining notes are on the crystal's structure and ground state.", "r²SCAN puts the magnetic metals Cr, Fe and Co too low in energy beside many of their compounds, so one that has been made can seem unstable, most of all where that element is among its competing phases.", "r²SCAN can give a metal moments that are too large, or that the real one lacks, and can choose the wrong order."], "caution": "The crystal's structure or ground state is in some doubt; see the notes after the results.", "values": {"plasma_frequency_eV": 2.76, "rms_fermi_velocity_1e5_m_per_s": 2.57, "resistivity_times_mean_free_path_1e-16_ohm_m2": 18.4, "lowest_plasma_frequency_eV": 2.09, "highest_plasma_frequency_eV": 3.41, "resistivity_times_mean_free_path_along_best_axis_1e-16_ohm_m2": 13.2, "resistivity_times_mean_free_path_along_worst_axis_1e-16_ohm_m2": 29.6, "spin_polarisation_of_current_percent": 26}, "structure": {"cell": {"a": 4.307, "b": 3.792, "c": 10.916}, "sites": [["Y", "2a", 0, 0, 0], ["Y", "2b", 0.5, 0, 0.2859], ["Co", "2a", 0, 0, 0.7054], ["Ga", "2b", 0.5, 0, 0.5762]], "relaxed_in": "r²SCAN", "starting_structure": "a calculated one from the Open Quantum Materials Database"}, "ground_state": {"method": "r²SCAN", "program": "dft", "energy_above_hull_meV_per_atom": 106, "magnetic_order": "ferromagnetic", "kind_of_order_is_decided_in_this_method": false}, "notes_on_the_results": {"notes": ["The plasma frequency is 3.41 eV along b, 2.63 along a and 2.09 along c, with a root mean square of 2.76.", "The resistivity times λ is 13.2 × 10⁻¹⁶ Ω m² along b, 18.7 along a and 29.6 along c, with a harmonic mean of 18.4.", "The mean plasma frequency is 2.19 eV for the majority spin and 1.69 eV for the minority spin, which add in squares. In these sums the two spins have 0.43 and 0.56 states per eV and atom, with root-mean-square velocities of 3.10 and 2.09 × 10⁵ m/s. With one relaxation time, the current's spin polarisation is 26%, in favour of the majority spin.", "The remaining notes are on the crystal's structure and ground state.", "The magnetic order is undecided, since the lowest states are too close to rank with confidence."]}, "run_times": {"this_property": ["r²SCAN single point with band energies, 3 runs (4 atoms, 2,560 k-points, spin-polarised): from 20 s (bands at 156 k-points) to 42 s (bands at 320 k-points) on 16 vCPUs (AMD EPYC), summing to 96 s.", "BoltzTraP2, band interpolation and Boltzmann transport, 2 runs (4 atoms, 8 bands): 4 s (156 irreducible k-points) and 4 s (385 irreducible k-points) on 4 vCPUs (AMD EPYC).", "Together these used 26 vCPU-minutes."]}}